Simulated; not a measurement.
{"formula": "BaNd2O4", "space_group": "Pnma", "property": "lattice thermal conductivity", "of": {"temperature_K": 300}, "method": {"name": "the phonons' Boltzmann equation with three-phonon, four-phonon and isotope scattering, and wave-like tunnelling between branches, on forces from r²SCAN", "program": "Our DFT code, phono3py 4.13 and FourPhonon 1.3, with our own scripts for the force constants", "known_error": "In our test of r²SCAN near 300 K on 44 crystals that are bonded in three dimensions, it lay typically 13% above single crystals' measured values and 50% above polycrystals', and one in ten was off by a factor of 2."}, "notes": ["The crystal is taken as perfectly ordered, and any mixing of its elements on one kind of site, as in a solid solution, would usually lower the conductivity, and greatly if their masses differ widely.", "The conductivity is a mean over directions, for the perfect lattice as it is at 0 K, whether or not that survives to this temperature.", "The force constants were fitted to the forces in 50 randomly displaced supercells, with Born charges found by perturbation theory in our DFT code with r²SCAN.", "The strongest bonds set the cubic forces' share, which says little of a loosely held atom.", "The carriers' medians are weighted by the heat that each mode carries, and that of the free path needn't be the product of the other two. These medians follow whichever modes still carry the heat, so more scattering can raise them.", "The carriers' speed along a direction is only its part that way, and the figures that name no direction are of the mean.", "Branches are counted from the lowest at each wavevector.", "The phonons' mesh has 195 wavevectors, and a listed mode's share of the heat is that of all its equivalent wavevectors together. The modes nearest Γ also stand for the longer waves that the mesh misses, so their shares, and those of the lowest frequencies, depend on the mesh.", "Tunnelling between branches is in the conductivity, and is left out of the shares of the heat and of the medians.", "The 4f levels of Nd, which scatter phonons and hold heat in a real crystal, are left out.", "An element's sites are numbered in the order in which the structure lists them.", "Wavevectors q are in the reciprocal axes of the conventional cell.", "Our tests of these vibrations against measurement had no crystal with a partly filled 4f shell in the core.", "The remaining notes are on the crystal's structure and ground state.", "Nd is calculated as trivalent, with its 4f electrons held in the core, so their moment and levels are left out. Its PAW file is pslibrary's, regenerated with an added f projector that was set by agreement with VASP.", "The gap in r²SCAN is usually too narrow, but the 4f levels that are left out, above all Pr's and Tb's, can really lie inside a wide gap, and make the real one narrower still."], "caution": "The crystal's structure or ground state is in some doubt; see the notes after the results.", "values": {"conductivity_W_per_m_K": 3.0, "conductivity_by_axis_W_per_m_K": {"a": 2.2, "b": 4.7, "c": 2.0}, "isotopically_pure_conductivity_W_per_m_K": 3.0, "conductivity_in_100_nm_grains_W_per_m_K": 2.3, "conductivity_by_axis_within_one_100_nm_grain_W_per_m_K": {"a": 1.7, "b": 3.7, "c": 1.5}, "frequency_below_which_heat_is_carried_in_100_nm_grains_cm-1": {"50%": 67, "90%": 157}, "percent_of_heat_by_the_lowest_three_branches_in_100_nm_grains": 39, "lattice_thermal_diffusivity_mm2_per_s": 1.4, "isochoric_heat_capacity_MJ_per_m3_K": 2.1, "heat_carriers": {"median_free_path_nm": 18, "median_speed_km_per_s": 2.3, "median_lifetime_ps": 7.5, "percent_of_heat_capacity_that_carries_half_the_heat": 1.0}, "heat_carriers_along_the_best_direction": {"median_speed_km_per_s": 1.8, "median_lifetime_ps": 4.3, "percent_of_heat_capacity_that_carries_half_the_heat": 1.9}, "heat_carriers_along_the_worst_direction": {"median_speed_km_per_s": 1.9, "median_lifetime_ps": 17, "percent_of_heat_capacity_that_carries_half_the_heat": 0.22}, "frequency_below_which_heat_is_carried_cm-1": {"50%": 51, "90%": 133}, "percent_of_heat_by_frequency_cm-1": {"0 to 20": 8, "20 to 40": 25, "40 to 60": 24, "60 to 80": 11, "80 to 100": 9, "100 to 120": 8, "120 to 140": 6, "140 to 160": 2, "160 to 180": 1, "180 to 200": 2, "over 200": 5}, "percent_of_heat_by_branch": {"1": 18, "2": 22, "3": 13, "4": 3, "5": 3, "6": 1, "7 to 84": 41}, "modes_that_carry_the_most_heat": [{"branch": 3, "at": "q = (0, 1/13, 0)", "equivalent_wavevectors": 2, "frequency_cm-1": 40, "speed_km_per_s": 5.4, "lifetime_ps": 30, "percent_of_heat": 5.2}, {"branch": 2, "at": "q = (1/5, 1/13, 1/3)", "equivalent_wavevectors": 8, "frequency_cm-1": 36, "speed_km_per_s": 2.6, "lifetime_ps": 24, "percent_of_heat": 3.4}, {"branch": 3, "at": "q = (1/5, 1/13, 0)", "equivalent_wavevectors": 4, "frequency_cm-1": 48, "speed_km_per_s": 4.9, "lifetime_ps": 13, "percent_of_heat": 3.2}, {"branch": 2, "at": "q = (0, 1/13, 1/3)", "equivalent_wavevectors": 4, "frequency_cm-1": 32, "speed_km_per_s": 2.5, "lifetime_ps": 33, "percent_of_heat": 2.6}, {"branch": 1, "at": "q = (0, 0, 1/3)", "equivalent_wavevectors": 2, "frequency_cm-1": 24, "speed_km_per_s": 2.6, "lifetime_ps": 45, "percent_of_heat": 2.5}, {"branch": 1, "at": "q = (1/5, 0, 0)", "equivalent_wavevectors": 2, "frequency_cm-1": 16, "speed_km_per_s": 2.5, "lifetime_ps": 70, "percent_of_heat": 2.3}, {"branch": 2, "at": "q = (0, 1/13, 0)", "equivalent_wavevectors": 2, "frequency_cm-1": 20, "speed_km_per_s": 2.7, "lifetime_ps": 46, "percent_of_heat": 2.1}, {"branch": 3, "at": "q = (1/5, 0, 0)", "equivalent_wavevectors": 2, "frequency_cm-1": 28, "speed_km_per_s": 4.4, "lifetime_ps": 21, "percent_of_heat": 2.0}], "heat_capacity_weighted_anharmonic_linewidth_percent_of_frequency": 3.5, "cubic_forces_at_classical_thermal_displacements_percent_of_harmonic": 17, "four_phonon_percent_of_heat_carrying_phonons_scattering": 11, "tunnelling_percent_of_conductivity": 15}, "structure": {"cell": {"a": 10.631, "b": 3.617, "c": 12.523}, "sites": [["Ba", "4c", 0.2495, 0.25, 0.1473], ["Nd", "4c", 0.075, 0.25, 0.8874], ["Nd", "4c", 0.0811, 0.25, 0.389], ["O", "4c", 0.0705, 0.25, 0.5771], ["O", "4c", 0.2873, 0.25, 0.8284], ["O", "4c", 0.376, 0.25, 0.5179], ["O", "4c", 0.4869, 0.25, 0.2828]], "relaxed_in": "r²SCAN", "starting_structure": "a calculated one from the Materials Project"}, "ground_state": {"method": "r²SCAN", "program": "our DFT code", "energy_above_hull_meV_per_atom": 0, "magnetic_order_without_4f_moments": "none"}, "notes_on_the_results": {"notes": ["The conductivity would be 12% higher without four-phonon scattering, and unchanged in the relaxation-time approximation.", "Our own correction for the longest sound waves, which phono3py's mesh samples poorly, gives 13% of the conductivity.", "The grains' walls are taken to scatter every phonon. The conductivity in grains includes 0.44 W/(m K) of tunnelling, which was calculated again with the walls' scattering added to the modes' widths. The values by axis within one grain include tunnelling.", "Tunnelling isn't calculated again for the mean values without four-phonon scattering and with one isotope of each element, but is held at 0.44 W/(m K).", "By the fitted force constants, the lowest optical mode at Γ is 47 cm⁻¹, moving the atoms mostly along b, with 53% of its kinetic energy on Ba and 42% on Nd (42% on Nd2); and the lowest mode of the waves that double the cell, at q = (0, 0, 1/2), is 34 cm⁻¹, moving the atoms mostly along b, with 51% of its kinetic energy on Nd (29% on Nd2 and 22% on Nd1) and 39% on Ba. Under 40 cm⁻¹ the fit can be off by tens of cm⁻¹, and can hide a weak instability. A mode can be low because its atoms are heavy, so these shares needn't show which atom is held most loosely.", "A separate calculation of its harmonic spectrum, by frozen waves, found no imaginary mode at its own wavevectors.", "The remaining notes are on the crystal's structure and ground state.", "Learned potentials relaxed some other structures of this formula and put them higher, and DFT didn't calculate them, so one may still be lower."]}, "run_times": {"this_property": ["Drawing of randomly displaced supercells: 2 s on 4 vCPUs (Intel Xeon).", "Our DFT code, r²SCAN single point, 54 runs: from 12 s (112 atoms, 2 k-points) to 39 s (140 atoms, 4 k-points) on 16 vCPUs (AMD EPYC), summing to 18 min.", "Our DFT code, r²SCAN DFPT permittivity and Born charges with their ground state (28 atoms, 24 k-points, 24-point k-mesh for the field's response in a reduced basis): 4.0 min on 16 vCPUs (AMD EPYC).", "phono3py and FourPhonon, phonon Boltzmann transport with three-phonon scattering and randomly sampled four-phonon processes, after a fit of force constants to given forces (28 atoms, 195 three-phonon q-points): 7.3 min on 16 vCPUs (AMD EPYC).", "Together these used 7.8 vCPU-hours."]}}